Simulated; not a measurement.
{"formula": "Ba3(SH)4S", "space_group": "P-3m1", "property": "relaxed structure and formation energy", "method": {"name": "r²SCAN+rVV10", "program": "dft", "known_error": "On layered crystals in our tests, it missed measured formation enthalpies by 0.08 eV per atom and volumes by 1.9% on average. Its competing phases and elements may have used any of our builds. Put on one zero, their energies agreed within 0.13 meV per atom in nine of ten, but about one magnetic run in fifty ended in another state."}, "notes": ["The hull is built from a list of measured and predicted phases of these elements, in the same method. Most of those were relaxed by a learned potential and then loosely by DFT, which in a few left the potential's cell as it was.", "The formation energy leaves out zero-point energy, which matters with so much hydrogen.", "A label such as Ba1 counts that element's sites, in the structure's order.", "The formation energy is relative to bcc Ba, H₂ molecules and orthorhombic S₈.", "Our list of phases has no other structure of this formula, so none was compared.", "The gap in r²SCAN+rVV10 is typically 20 to 30% too narrow, by our tests."], "values": {"formation_energy_eV_per_atom": -1.27, "energy_above_hull_meV_per_atom": 83, "cohesive_energy_eV_per_atom": 3.89, "band_gap_eV": 3.15, "gap_is_direct": false, "least_direct_gap_eV": 3.32, "density_g_per_cm3": 3.04, "volume_Å3_per_atom": 26.27, "magnetic_order": "none", "dimensions_of_bonding": 2, "is_polar": false, "nearest_neighbours_Å": {"H–S": 1.34, "Ba–S": 3.14}, "neighbours": {"Ba1": "6 S at 3.14 Å [BaS₆ octahedron, angles 80 to 100°]", "Ba2": "6 S (3 at 3.14 and 3 at 3.29 Å) [BaS₆ octahedron, angles 83 to 99°]", "H1 and H2": "1 S at 1.34 Å, facing 3 S at 3.33 Å (S–H···S 124°, beyond van der Waals contact)", "S1": "6 Ba at 3.29 Å", "S2 and S3": "1 H at 1.34 Å and 3 Ba at 3.14 Å"}, "lowest_mixture_of_other_formulas": [{"formula": "Ba(SH)2", "space_group": "P2_1/c", "share_of_atoms": 0.833, "formation_energy_eV_per_atom": -1.134, "structure_is_from": "our own calculations"}, {"formula": "BaS", "space_group": "Fm-3m", "share_of_atoms": 0.167, "formation_energy_eV_per_atom": -2.448, "structure_is_from": "the Materials Project"}], "energy_above_that_mixture_meV_per_atom": 83}, "structure": {"cell": {"a": 4.792, "c": 15.851}, "sites": [["Ba", "1a", 0, 0, 0], ["Ba", "2d", "1/3", "2/3", 0.3882], ["H", "2d", "1/3", "2/3", 0.1776], ["H", "2d", "1/3", "2/3", 0.7905], ["S", "1b", 0, 0, 0.5], ["S", "2d", "1/3", "2/3", 0.093], ["S", "2d", "1/3", "2/3", 0.7058]], "relaxed_in": "r²SCAN+rVV10", "before_relaxation": {"source": "a calculated one, made by putting other elements into a structure from the Materials Project or the Crystallography Open Database and relaxing it with the learned potential PET-OMat", "space_group": "P-3m1", "cell": {"a": 4.867, "c": 17.07}, "sites": [["Ba", "1a", 0, 0, 0], ["Ba", "2d", "1/3", "2/3", 0.3963], ["H", "2d", "1/3", "2/3", 0.1657], ["H", "2d", "1/3", "2/3", 0.7697], ["S", "1b", 0, 0, 0.5], ["S", "2d", "1/3", "2/3", 0.0868], ["S", "2d", "1/3", "2/3", 0.6908]]}}, "notes_on_the_results": {"notes": ["DFT reaches this structure both by itself and after a learned potential has taken the relaxation's first steps. No distortion of lower symmetry was looked for, except any that an order of spins or orbitals brings, so the crystal may be unstable against one.", "Through its 6 S, Ba1 shares edges with 6 Ba. Through its 6 S, Ba2 shares edges with 9 Ba, and corners with 3 Ba (Ba–S–Ba 180°).", "The strongest bonds, judged by their lengths, form layers, and the shortest contact between those is H–H at 2.81 Å.", "No moments survive from a start with parallel spins.", "The band gap is indirect, from Γ to M. The least direct gap lies at M."]}, "run_times": {"relaxation_and_ground_state": ["r²SCAN+rVV10 single point, 2 runs (12 atoms, 36 k-points, spin-polarised): 11 to 14 s each on 4 vCPUs (Intel Xeon).", "r²SCAN+rVV10 relaxation, 3 runs (12 atoms, 36 k-points): from 8 s (2 steps) to 17 s (7 steps) on 4 vCPUs (Intel Xeon), summing to 41 s.", "r²SCAN+rVV10 relaxation (12 atoms, 144 k-points, 2 steps): 8 s on 16 vCPUs (Intel Xeon).", "r²SCAN+rVV10 single point with band energies (12 atoms, 36 k-points, bands at 50 k-points): 7 s on 16 vCPUs (AMD EPYC).", "r²SCAN+rVV10 single point with band energies (12 atoms, 36 k-points, bands at 22 k-points): 16 s on 4 vCPUs (Intel Xeon).", "Together these used 9.5 vCPU-minutes."]}}